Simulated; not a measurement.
{"title": "HCl splitting its H–Cl bond over Ga and AsH, with H₂O as the proton's relay, on GaAs(100)-(2×2), ending in As dimers with one H each", "sort": "an etchant's dissociation", "process": "chemical etching, by neutral molecules or atoms in a vacuum, with no ions, light or solvent", "equation": "*Ga + *AsH + HCl(g) + H₂O(g) → *Ga–Cl + *AsH–H + H₂O(g)", "notation": "A star marks an atom that is bound to the rest of the solid, a dot a dangling bond, and (g) one molecule or atom in the gas.", "surface": "GaAs(100)-(2×2), ending in As dimers with one H each.", "molecules": ["HCl, hydrogen chloride", "H₂O, water"], "series": [{"series": "A molecule parts over two of the surface's atoms (the proton's relay: H₂O; the surface: GaAs(100)-(2×2), ending in As dimers with one H each; the atoms to which its halves are drawn: Ga and AsH)", "what_changes": "the etchant", "here": "HCl"}, {"series": "A molecule parts over two of the surface's atoms (the etchant: HCl; the surface: GaAs(100)-(2×2), ending in As dimers with one H each; the atoms to which its halves are drawn: Ga and AsH)", "what_changes": "the proton's relay", "here": "H₂O"}, {"series": "A molecule parts over two of the surface's atoms (the etchant: HCl; the proton's relay: H₂O; the atoms to which its halves are drawn: a cation and AsH)", "what_changes": "the surface and its site", "here": "GaAs(100)-(2×2), ending in As dimers with one H each; Ga and AsH"}], "method": {"slab": "The slab was cut from the bulk crystal, with 9 atomic layers and a back of As dimers with one H each, which fills its bands. The lowest 4 layers and their H are held. For this record DFT relaxed all but the 36 held atoms of the slab's 80 (Ga₃₂As₄₀H₈), in a periodic cell of 11.30 by 11.30 Å at 90° (1.28 nm²) that is 27.5 Å high.", "dft": "Plane-wave PAW DFT, with a cutoff of 540 eV (around which the plane waves fade out), a 2×2 mesh of k-points shifted from Γ by 0.5 and 0.5 of a step, Gaussian smearing of 0.01 eV and a dipole correction. Each gas is one molecule in a box, at the same cutoff. Structures were converged on r²SCAN+rVV10's own forces, to 0.03 eV/Å unless a doubt says otherwise, by our optimiser, in which a learned potential only chooses the next point. Each energy is then a single point with a search for lower electronic states, magnetic ones included. The values in HSE06-D3(BJ), rev-vdW-DF2, RPBE and ωB97M-V are such single points on r²SCAN+rVV10's structures, and not those methods' own minima or saddles. RPBE has no dispersion term, so can put a state that dispersion binds, as it does a large adsorbed molecule, far too high.", "search": "Paths were searched with the potential PET-MAD (PET-MAD-S 1.6, learned from r²SCAN without spin), with D3(BJ) added. From 2 choices of reacting atoms it relaxed 163 poses with the bonds half made, tried to climb from 14 of them to saddles, and drove the bonds from 16 other starts, and found 22 paths, repeats included. The choices were of these sorts: over two bonded atoms; over two atoms that aren't bonded. 5 of the lowest paths were then tried in DFT. The record gives one that runs downhill from the gas if there is one, and otherwise the lowest, preferring those without side reactions. Each saddle has a negative curvature in DFT, and was followed down on both sides. A lower path, or another reaction altogether, may exist. Any barrier between the gas and the path's start wasn't searched for in DFT. Beside those counts, a second search from 29 new starts, with another learned potential, offered DFT two further paths. The lowest product was also sought by a second search, from new starts.", "zero_point_terms": "They are harmonic, from the vibrations of 13 atoms at and around the reacting bonds, with all the others held.", "warnings": "The optimiser's points go through the program's interface for dynamics, which can warn of a trajectory's energy whenever the search jumps to an unrelated structure. A real change of electronic state at a given structure shows against its single point, and is then listed as a doubt."}, "known_errors": ["This sort of step hasn't been checked against measurements. Where 17 saddles from the same search were set against experiments, mostly for small molecules on silicon and metals, r²SCAN+rVV10's energy from the gas was off by 0.38 eV on average (70% of their mean size), and too low in 16.", "In a random 44 steps with a whole barrier, a harder search from another seed moved that by a mean 0.04 eV (3%), and lowered no highest saddle by over 0.05 eV, but in two it found only a barrier 0.3 or 0.5 eV (5 or 48%) higher. Of eight with a partial or stray path, it lowered one by 1.05 eV (75% of those barriers' mean). Of 11 with no barrier, it gave a saddle in one. ", "Energies are electronic ones, extrapolated to no smearing, with no zero-point, thermal or entropy terms and no spin–orbit coupling. They hold for this slab and coverage, and the slab's size wasn't varied for this case."], "reacting_bonds": {"mechanism_searched": "The molecule's Cl goes to Ga. Its H goes to AsH. The proton goes by way of H₂O, which takes it and gives up one of its own.", "site_and_mechanism": "over two bonded atoms", "bonds_to_form": ["Ga57–Cl81", "O83–H82", "As69–H84"], "bonds_to_break": ["Cl81–H82", "O83–H84"]}, "outcome": "One saddle was found on the path.", "values": [{"quantity": "barrier", "definition": "The energy of the saddle less that of the path's start.", "eV": {"r²SCAN+rVV10": 0.85, "HSE06-D3(BJ)": 0.95, "RPBE": 1.03, "ωB97M-V": 1.01}, "zero_point_term_to_add_eV": {"r²SCAN+rVV10": 0.01}}, {"quantity": "saddle's energy from the gas", "definition": "The energy of the saddle less that of the reactants apart. It's negative where the saddle lies below the gas's level.", "eV": {"r²SCAN+rVV10": 0.08, "HSE06-D3(BJ)": 0.16, "rev-vdW-DF2": 0.1, "RPBE": 0.97, "ωB97M-V": 0.32}, "agreement": "The slab's 4 methods with dispersion agree on the sign, and span 0.24 eV. RPBE, without dispersion, has the same sign as r²SCAN+rVV10.", "zero_point_term_to_add_eV": {"r²SCAN+rVV10": 0.14}}, {"quantity": "reverse barrier", "definition": "The energy of the saddle less that of the path's end.", "eV": {"r²SCAN+rVV10": 1.13, "HSE06-D3(BJ)": 1.07, "rev-vdW-DF2": 1.1, "RPBE": 1.32, "ωB97M-V": 1.41}, "agreement": "The slab's 4 methods with dispersion span 0.34 eV, or 30% of r²SCAN+rVV10's value.", "zero_point_term_to_add_eV": {"r²SCAN+rVV10": 0.05}}, {"quantity": "adsorption energy", "definition": "The energy of the path's start less that of the reactants apart. It's negative where the gas binds, before it reacts. Only places near the reacting sites were searched.", "eV": {"HSE06-D3(BJ)": -0.79, "rev-vdW-DF2": -0.67, "RPBE": -0.06, "ωB97M-V": -0.69}, "zero_point_term_to_add_eV": {"r²SCAN+rVV10": 0.13}}, {"quantity": "reaction energy", "definition": "The energy of the products apart less that of the reactants apart. It's negative where the step releases energy. The surface after was relaxed from this path's end, and may not be in its lowest form.", "eV": {"r²SCAN+rVV10": -0.68, "HSE06-D3(BJ)": -0.57, "rev-vdW-DF2": -0.7, "RPBE": -0.37, "ωB97M-V": -0.72}, "agreement": "The slab's 4 methods with dispersion agree on the sign, and span 0.15 eV, or 22% of r²SCAN+rVV10's value. RPBE, without dispersion, has the same sign as r²SCAN+rVV10.", "zero_point_term_to_add_eV": {"r²SCAN+rVV10": 0.04}}, {"quantity": "reaction energy before anything leaves", "definition": "The energy of the path's end less that of the reactants apart.", "eV": {"r²SCAN+rVV10": -1.05, "HSE06-D3(BJ)": -0.91, "rev-vdW-DF2": -1.0, "RPBE": -0.36, "ωB97M-V": -1.1}, "agreement": "The slab's 4 methods with dispersion agree on the sign, and span 0.19 eV, or 18% of r²SCAN+rVV10's value. RPBE, without dispersion, has the same sign as r²SCAN+rVV10.", "zero_point_term_to_add_eV": {"r²SCAN+rVV10": 0.09}}, {"quantity": "desorption energy of what leaves", "definition": "The energy of the products apart less that of the path's end. It includes the surface's relaxation afterwards, and no barrier to it was searched for.", "eV": {"r²SCAN+rVV10": 0.38, "HSE06-D3(BJ)": 0.34, "rev-vdW-DF2": 0.3, "RPBE": -0.02, "ωB97M-V": 0.38}, "agreement": "The slab's 4 methods with dispersion agree on the sign, and span 0.08 eV, or 21% of r²SCAN+rVV10's value.", "zero_point_term_to_add_eV": {"r²SCAN+rVV10": -0.05}}], "rate_constants": {"about": "log₁₀ of rates in s⁻¹ over one saddle at one site, by harmonic transition-state theory. Each takes its method's energies, and r²SCAN+rVV10's quantum vibrations of the atoms that the zero-point terms cover, with those under 50 cm⁻¹ raised to that. The spread is that of the methods with dispersion. It isn't the whole error, since tunnelling, other paths, anharmonic motion and the other atoms' entropy are left out. None is given where a barrier is too low for the theory, or from a molecule that the method binds by under 3kT. They haven't been checked against measurements, and aren't rates of growth or etching.", "tables": [{"of": "From the path's start over the saddle. The molecule can desorb instead, so this doesn't rank gases by how readily they react.", "rates": [{"celsius": 25, "log10_per_second": {"r²SCAN+rVV10": -3.1, "HSE06-D3(BJ)": -4.7, "rev-vdW-DF2": -1.8, "RPBE": null, "ωB97M-V": -5.7}, "spread_in_decades": 3.9}, {"celsius": 250, "log10_per_second": {"r²SCAN+rVV10": 2.9, "HSE06-D3(BJ)": 2.0, "rev-vdW-DF2": 3.7, "RPBE": null, "ωB97M-V": 1.4}, "spread_in_decades": 2.3}, {"celsius": 600, "log10_per_second": {"r²SCAN+rVV10": 6.1, "HSE06-D3(BJ)": 5.5, "rev-vdW-DF2": 6.5, "RPBE": null, "ωB97M-V": 5.2}, "spread_in_decades": 1.3}]}, {"of": "Backwards from the path's end over the saddle. The molecule can desorb instead, so this doesn't rank gases by how readily they react.", "rates": [{"celsius": 25, "log10_per_second": {"r²SCAN+rVV10": -9.1, "HSE06-D3(BJ)": -8.0, "rev-vdW-DF2": -8.6, "RPBE": null, "ωB97M-V": -13.8}, "spread_in_decades": 5.8}, {"celsius": 250, "log10_per_second": {"r²SCAN+rVV10": -0.9, "HSE06-D3(BJ)": -0.3, "rev-vdW-DF2": -0.7, "RPBE": null, "ωB97M-V": -3.6}, "spread_in_decades": 3.3}, {"celsius": 600, "log10_per_second": {"r²SCAN+rVV10": 3.3, "HSE06-D3(BJ)": 3.6, "rev-vdW-DF2": 3.4, "RPBE": null, "ωB97M-V": 1.6}, "spread_in_decades": 2.0}]}]}, "notes": ["A separate search over sites and conformers found no product of this equation alone that lies more than 0.05 eV below this path's."], "states": {"about": "All of these are r²SCAN+rVV10's, unless a key names another method. An atom's number is its place in the cell, and a bonded neighbour is any atom within about 1.3 times the sum of the covalent radii, which at a saddle can be a mere contact. Energies count from the surface before the step, with any arriving gas far away. An imaginary wavenumber is from DFT's curvature along a direction that the optimiser's model gave, so its size is a lower limit. Stiff vibrations are the harmonic ones above 1300 cm⁻¹, of the atoms around the reacting bonds alone. Bader's charges are left out where their basins were doubtful, and on a slab with covalent bonds between like atoms, where their signs can mislead. Löwdin's are on another scale, and are too positive by the electrons that their orbitals miss, as their mean shows. A slab's gap and edges are those of the whole thin slab at its k-points, surface states and underside included, so they aren't the material's own. Those points omit Γ, so they can overstate even the slab's gap, and serve only to compare states. Where a molecule has no bound empty level, its LUMO is a state of its box. The dipole is the whole cell's, and is positive where its positive end is on top.", "in_order": [{"state": "the surface before the step", "is": "a minimum", "stiff_vibrations_per_cm": [2185], "bonded_neighbours_Å": {"Ga57": "As54 2.43, As70 2.46, As49 2.50, As69 2.51", "As69": "H79 1.51, As66 2.49, Ga57 2.51, Ga64 2.51"}, "loewdin_charges_e": {"Ga57": 0.07, "As69": 0.15, "mean of all atoms": 0.03}, "gap_eV": {"r²SCAN+rVV10": 1.52, "HSE06-D3(BJ)": 1.95}, "band_edges_from_the_vacuum_eV": {"r²SCAN+rVV10": {"highest_filled": -5.05, "lowest_empty": -3.53}, "HSE06-D3(BJ)": {"highest_filled": -5.25, "lowest_empty": -3.29}}, "dipole_e_Å": 0.02}, {"state": "the first arriving gas", "is": "a molecule of HCl", "lengths_Å": {"Cl81–H82": 1.28}, "stiff_vibrations_per_cm": [2974], "bonded_neighbours_Å": {"Cl81": "H82 1.28", "H82": "Cl81 1.28"}, "loewdin_charges_e": {"Cl81": -0.19, "H82": 0.28, "mean of all atoms": 0.05}, "homo_lumo_gap_eV": {"r²SCAN+rVV10": 7.77, "HSE06-D3(BJ)": 8.29}}, {"state": "the second arriving gas", "is": "a molecule of H₂O", "lengths_Å": {"O83–H84": 0.96}, "stiff_vibrations_per_cm": [1642, 3811, 3913], "bonded_neighbours_Å": {"O83": "H84 0.96, H85 0.96", "H84": "O83 0.96"}, "loewdin_charges_e": {"O83": -0.73, "H84": 0.43, "mean of all atoms": 0.04}, "homo_lumo_gap_eV": {"r²SCAN+rVV10": 7.22, "HSE06-D3(BJ)": 7.97}}, {"state": "the path's start", "is": "a minimum", "lengths_Å": {"Ga57–Cl81": 3.75, "O83–H82": 1.59, "As69–H84": 3.56, "Cl81–H82": 1.35, "O83–H84": 0.96}, "stiff_vibrations_per_cm": [1621, 2065, 2187, 3499, 3814], "bonded_neighbours_Å": {"Ga57": "As54 2.44, As70 2.46, As49 2.49, As69 2.50", "As69": "H79 1.51, As66 2.49, Ga57 2.50, Ga64 2.51", "Cl81": "H82 1.35", "H82": "Cl81 1.35", "O83": "H84 0.96, H85 0.98", "H84": "O83 0.96"}, "loewdin_charges_e": {"Ga57": 0.07, "As69": 0.16, "Cl81": -0.27, "H82": 0.26, "O83": -0.65, "H84": 0.43, "mean of all atoms": 0.03}, "gap_eV": {"r²SCAN+rVV10": 1.51, "HSE06-D3(BJ)": 1.95}, "dipole_e_Å": -0.05}, {"state": "the saddle", "is": "a saddle", "energy_eV": 0.08, "lengths_Å": {"Ga57–Cl81": 2.57, "O83–H82": 1.04, "As69–H84": 2.1, "Cl81–H82": 1.84, "O83–H84": 1.05}, "angles_deg": {"H82–Cl81–Ga57": 96, "Cl81–H82–O83": 155, "H84–O83–H82": 95, "O83–H84–As69": 161}, "imaginary_wavenumber_per_cm": 35, "stiff_vibrations_per_cm": [1327, 1575, 1619, 2098, 2136, 2547, 3082], "bonded_neighbours_Å": {"Ga57": "As49 2.45, As70 2.46, As54 2.52, Cl81 2.57", "As69": "H79 1.52, As66 2.45, Ga64 2.61", "Cl81": "Ga57 2.57", "H82": "O83 1.04", "O83": "H85 1.00, H82 1.04, H84 1.05", "H84": "O83 1.05"}, "loewdin_charges_e": {"Ga57": 0.21, "As69": -0.06, "Cl81": -0.36, "H82": 0.37, "O83": -0.51, "H84": 0.34, "mean of all atoms": 0.03}, "gap_eV": {"r²SCAN+rVV10": 1.48, "HSE06-D3(BJ)": 1.91}, "dipole_e_Å": 0.12, "other_bonds_since_the_reactants": "Ga57–As69 parted"}, {"state": "the path's end", "is": "a minimum", "energy_eV": -1.05, "lengths_Å": {"Ga57–Cl81": 2.46, "O83–H82": 0.96, "As69–H84": 1.52, "Cl81–H82": 2.64, "O83–H84": 4.44}, "stiff_vibrations_per_cm": [1638, 2142, 2153, 3730, 3820], "bonded_neighbours_Å": {"Ga57": "As54 2.42, As49 2.45, As70 2.46, Cl81 2.46", "As69": "H84 1.52, H79 1.52, As66 2.46", "Cl81": "Ga57 2.46, Ga64 2.47", "H82": "O83 0.96", "O83": "H82 0.96, H85 0.97", "H84": "As69 1.52"}, "loewdin_charges_e": {"Ga57": 0.21, "As69": 0.1, "Cl81": -0.22, "H82": 0.41, "O83": -0.7, "H84": 0.0, "mean of all atoms": 0.03}, "gap_eV": {"r²SCAN+rVV10": 1.52, "HSE06-D3(BJ)": 1.96}, "dipole_e_Å": 0.0, "other_bonds_since_the_reactants": "Ga64–Cl81 formed, and Ga57–As69 and Ga64–As69 parted"}, {"state": "the surface after the step", "is": "a minimum", "lengths_Å": {"Ga57–Cl81": 2.44, "As69–H84": 1.52}, "stiff_vibrations_per_cm": [2144, 2158], "bonded_neighbours_Å": {"Ga57": "As54 2.42, As49 2.46, As70 2.47, Cl81 2.44", "As69": "H84 1.52, H79 1.52, As66 2.46", "Cl81": "Ga57 2.44, Ga64 2.44", "H84": "As69 1.52"}, "loewdin_charges_e": {"Ga57": 0.21, "As69": 0.1, "Cl81": -0.2, "H84": 0.01, "mean of all atoms": 0.03}, "gap_eV": {"r²SCAN+rVV10": 1.53, "HSE06-D3(BJ)": 1.96}, "band_edges_from_the_vacuum_eV": {"r²SCAN+rVV10": {"highest_filled": -5.16, "lowest_empty": -3.63}, "HSE06-D3(BJ)": {"highest_filled": -5.37, "lowest_empty": -3.41}}, "dipole_e_Å": -0.06, "other_bonds_since_the_reactants": "Ga64–Cl81 formed, and Ga57–As69 and Ga64–As69 parted"}, {"state": "the leaving gas", "is": "a molecule of H₂O", "lengths_Å": {"O83–H82": 0.96}, "stiff_vibrations_per_cm": [1642, 3811, 3911], "bonded_neighbours_Å": {"H82": "O83 0.96", "O83": "H82 0.96, H85 0.96"}, "loewdin_charges_e": {"H82": 0.43, "O83": -0.73, "mean of all atoms": 0.04}, "homo_lumo_gap_eV": {"r²SCAN+rVV10": 7.22, "HSE06-D3(BJ)": 7.97}}]}, "structures": {"about": "Positions in Å of the reacting groups and the atoms that hold them, with the vacuum along +z. The minima and saddles are r²SCAN+rVV10's. The slab is periodic in its plane, so two bonded atoms may be printed a cell apart.", "the path's start": "As49 7.06 4.23 15.92; As54 4.24 7.05 15.48; Ga57 5.61 5.87 17.12; Ga64 2.58 2.86 17.06; As66 1.89 6.56 18.62; As69 3.62 4.83 18.22; As70 6.57 7.60 18.58; H79 3.92 4.45 19.66; Cl81 6.96 4.04 20.11; H82 6.29 5.00 20.77; O83 5.57 6.25 21.46; H84 4.61 6.20 21.36; H85 5.86 6.91 20.81", "the saddle": "As49 7.19 4.20 15.76; As54 4.25 6.89 15.67; Ga57 5.96 5.79 17.16; Ga64 2.55 3.06 17.20; As66 1.44 6.84 18.65; As69 3.07 5.02 18.83; As70 6.61 7.68 18.58; H79 2.32 4.31 19.95; Cl81 6.34 4.05 19.01; H82 5.81 5.13 20.40; O83 5.27 5.90 20.84; H84 4.42 5.79 20.24; H85 5.74 6.70 20.45", "the path's end": "As49 7.13 4.20 15.85; As54 4.15 7.03 15.58; Ga57 5.69 5.82 17.00; Ga64 2.64 2.78 16.98; As66 1.06 7.41 18.65; As69 2.26 6.08 20.33; As70 6.55 7.50 18.59; H79 1.97 7.12 21.40; Cl81 4.23 4.23 18.17; H82 6.44 3.93 19.58; O83 7.34 4.29 19.57; H84 3.63 6.69 20.06; H85 7.23 5.18 19.92"}, "run_times": ["search for the step's paths with the learned potential PET-MAD and D3(BJ) (85 atoms): 3,014 s on 16 vCPUs (AMD EPYC).", "starts for a second search with the learned potential PET-MAD and D3(BJ) (85 atoms): 198 s on 8 vCPUs (Intel Xeon).", "searches for saddles and their ends with a learned potential, and not DFT (85 atoms): 103 s on one shared H100.", "single points on a second search's paths with the learned potential PET-MAD and D3(BJ) (85 atoms): 81 s on 4 vCPUs (Intel Xeon).", "r²SCAN+rVV10 relaxation, with the learned potential PET-MAD choosing the steps, 11 runs (80 to 85 atoms): 101 to 486 s each on 16 vCPUs (AMD EPYC, Intel Xeon).", "r²SCAN+rVV10 single point, with a search for lower electronic states, 14 runs (80 to 85 atoms): 162 to 573 s each on 16 vCPUs (AMD EPYC, AMD EPYC 9755, Intel Xeon, Intel Xeon 6975P-C).", "r²SCAN+rVV10 relaxation of a molecule in the DFT code, with the learned potential PET-MAD choosing the steps, 3 runs (2 to 3 atoms): 9 to 89 s each on 8 vCPUs (AMD EPYC, Intel Xeon).", "r²SCAN+rVV10 single point of a molecule in the DFT code, with a search for lower electronic states, 3 runs (2 to 3 atoms): 13 to 75 s each on 8 vCPUs (AMD EPYC, Intel Xeon).", "r²SCAN+rVV10 search for saddles and their ends in the DFT code, with the learned potential PET-MAD choosing the steps (85 atoms): 4,556 s on 16 vCPUs (Intel Xeon).", "search for the lowest product with the learned potential PET-MAD and D3(BJ), 2 runs (82 to 85 atoms): 186 to 236 s each on 16 vCPUs (AMD EPYC, Intel Xeon).", "first guesses at the step's saddles with the learned potential PET-MAD and D3(BJ) (82 atoms): 259 s on 16 vCPUs (AMD EPYC).", "relaxations with a learned potential, and not DFT (82 atoms): 43 s on one shared H100.", "checks of the proposed structures with the learned potential PET-MAD and D3(BJ) (82 atoms): 26 s on 8 vCPUs (AMD EPYC).", "rev-vdW-DF2 single point of a molecule in the DFT code, with a search for lower electronic states, 3 runs (2 to 3 atoms): 9 to 15 s each on 8 vCPUs (AMD EPYC).", "RPBE single point of a molecule in the DFT code, with a search for lower electronic states, 3 runs (2 to 3 atoms): 6 s each on 8 vCPUs (AMD EPYC).", "HSE06-D3(BJ) single point of a molecule in the DFT code, with a search for lower electronic states, 3 runs (2 to 3 atoms): 11 to 15 s each on 8 vCPUs (AMD EPYC).", "ωB97M-V single point of a molecule in the DFT code, with a search for lower electronic states, 3 runs (2 to 3 atoms): 30 to 43 s each on 8 vCPUs (AMD EPYC).", "rev-vdW-DF2 single point, with a search for lower electronic states (80 atoms): 99 s on 16 vCPUs (AMD EPYC).", "RPBE single point, with a search for lower electronic states (80 atoms): 126 s on 16 vCPUs (AMD EPYC).", "HSE06-D3(BJ) single point, with a search for lower electronic states (80 atoms): 28 s on one H100.", "ωB97M-V single point, with a search for lower electronic states (80 atoms): 63 s on one H100.", "rev-vdW-DF2 single points on 4 structures in the DFT code, with a search for lower electronic states (85 atoms): 425 s on 16 vCPUs (AMD EPYC).", "RPBE single points on 4 structures in the DFT code, with a search for lower electronic states (85 atoms): 407 s on 16 vCPUs (AMD EPYC).", "HSE06-D3(BJ) single points on 4 structures in the DFT code, with a search for lower electronic states (85 atoms): 108 s on one H100.", "ωB97M-V single points on 4 structures in the DFT code, with a search for lower electronic states (85 atoms): 249 s on one H100.", "r²SCAN+rVV10 force constants by finite differences in the DFT code, 5 runs (80 to 85 atoms): 1,146 to 4,303 s each on 16 vCPUs (AMD EPYC, Intel Xeon, Intel Xeon 6975P-C).", "r²SCAN+rVV10 force constants by finite differences in the DFT code, 3 runs (2 to 3 atoms): 27 to 36 s each on 8 vCPUs (AMD EPYC)."]}